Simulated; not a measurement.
{"formula": "Rb3LaAc2O6", "space_group": "C2/m", "property": "relaxed structure and formation energy", "method": {"name": "r²SCAN", "program": "dft", "known_error": "On oxides and halides in our tests, it missed measured formation enthalpies by 0.07 eV per atom and volumes by 1% on average."}, "notes": ["A learned potential took the relaxation's first steps, and DFT finished it. No distortion of lower symmetry was looked for, except any that an order of spins or orbitals brings, so the crystal may be unstable against one.", "The values with spin–orbit coupling rest on a further run, with no atom moved. All the others leave it out.", "The hull is built from a list of measured and predicted phases of these elements, in the same method. Most of those were relaxed by a learned potential and then loosely by DFT, which in a few left the potential's cell as it was.", "A label such as Rb1 counts that element's sites, in the structure's order.", "The formation energy is relative to bcc Rb, double hcp La, fcc Ac and O₂ molecules.", "Our list of phases has no other structure of this formula, so none was compared.", "Actinium has no stable isotope, so this crystal is radioactive.", "The gap in r²SCAN is typically 20 to 30% too narrow, by our tests.", "With spin–orbit coupling a gap in r²SCAN is usually too narrow, so it needn't be nearer the real one than the gap without."], "structure": {"cell": {"a": 6.633, "b": 11.489, "c": 6.928, "beta": 108.59}, "sites": [["Rb", "2a", 0, 0, 0], ["Rb", "4g", 0, 0.3358, 0], ["La", "2d", 0, 0.5, 0.5], ["Ac", "4h", 0, 0.1668, 0.5], ["O", "4i", 0.2361, 0, 0.6853], ["O", "8j", 0.2245, 0.3372, 0.6854]], "relaxed_in": "r²SCAN", "before_relaxation": {"source": "a calculated one from the Alexandria database", "space_group": "C2/m", "cell": {"a": 6.659, "b": 11.538, "c": 6.996, "beta": 108.48}, "sites": [["Rb", "2a", 0, 0, 0], ["Rb", "4g", 0, 0.3357, 0], ["La", "2d", 0, 0.5, 0.5], ["Ac", "4h", 0, 0.1668, 0.5], ["O", "4i", 0.2353, 0, 0.6834], ["O", "8j", 0.224, 0.3371, 0.6836]]}}, "values": {"formation_energy_eV_per_atom": -2.772, "energy_above_hull_meV_per_atom": 2, "cohesive_energy_eV_per_atom": 5.29, "band_gap_eV": 3.68, "gap_is_direct": false, "least_direct_gap_eV": 3.72, "density_g_per_cm3": 6.27, "volume_Å3_per_atom": 20.85, "magnetic_order": "none", "formation_energy_with_spin_orbit_eV_per_atom": -2.772, "band_gap_with_spin_orbit_eV": 3.49, "least_direct_gap_with_spin_orbit_eV": 3.54, "dimensions_of_bonding": 3, "is_polar": false, "nearest_neighbours_Å": {"La–O": 2.48, "Ac–O": 2.55, "Rb–O": 2.99}, "neighbours": {"Rb1": "6 O (4 at 3.01 and 2 at 3.06 Å) [RbO₆ octahedron, angles 77 to 103°]", "Rb2": "6 O (2 at 2.99, 2 at 3.01 and 2 at 3.08 Å) [RbO₆ octahedron, angles 77 to 102°]", "La": "6 O at 2.48 Å [LaO₆ octahedron, angles 82 to 98°]", "Ac": "6 O at 2.55 Å [AcO₆ octahedron, angles 79 to 99°]", "O1": "1 La at 2.48 Å, 2 Ac at 2.55 Å and 3 Rb (2 at 2.99 and 1 at 3.06 Å)", "O2": "1 La at 2.48 Å, 2 Ac at 2.55 Å and 3 Rb (2 at 3.01 and 1 at 3.08 Å)"}, "shortest_distances_of_other_pairs_Å": {"Rb–Rb": 3.77, "Ac–Ac": 3.83, "La–Ac": 3.83, "Rb–La": 3.94, "Rb–Ac": 3.96}, "lowest_mixture_of_other_formulas": [{"formula": "RbAcO2", "space_group": "R-3m", "share_of_atoms": 0.667, "formation_energy_eV_per_atom": -2.748, "structure_is_by_analogy": true}, {"formula": "RbLaO2", "space_group": "R-3m", "share_of_atoms": 0.333, "formation_energy_eV_per_atom": -2.827, "structure_is_from": "the Materials Project"}], "energy_above_that_mixture_meV_per_atom": 2}, "notes_on_the_results": {"notes": ["Through its 6 O, La shares edges with 6 Ac. Through its 6 O, Ac shares edges with 3 La and 3 Ac. That count leaves out Rb.", "No moments survive from a start with parallel spins.", "The band gap is indirect, from the zone-boundary point k = (0, 1, 0) to Γ. The least direct gap lies at the zone-boundary point k = (0, 1, 0). Here k is in the reciprocal axes of the conventional cell."]}, "run_times": {"relaxation_and_ground_state": ["The learned potential PET-MAD, first guess at the structure, which DFT may not use (12 atoms): 13 s on 4 vCPUs (Intel Xeon).", "r²SCAN single point, 3 runs (12 atoms): from 11 s (3×3×3 k-mesh) to 48 s (36 k-points, spin-polarised) on 4 vCPUs (Intel Xeon), summing to 98 s.", "r²SCAN relaxation (12 atoms, 36 k-points, 7 steps): 89 s on 4 vCPUs (Intel Xeon).", "r²SCAN single point with band energies (12 atoms, 36 k-points, bands at 75 k-points): 20 s on 16 vCPUs (Intel Xeon).", "r²SCAN single point with band energies (12 atoms, 36 k-points, bands at 17 k-points): 20 s on 4 vCPUs (Intel Xeon).", "r²SCAN+SOC single point with band energies, 2 runs (12 atoms, 3×3×3 k-mesh): 32 s (bands at 9 k-points) and 8.1 min (with a search for the band edges over many further k-points) on 16 vCPUs (Intel Xeon).", "Together these used 2.6 vCPU-hours."]}}